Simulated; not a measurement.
{"material": "amorphous SiO₂/largely crystalline HfO₂ with an oxide layer of 50% Ce and 50% W", "family": "dipole layers between amorphous silica and largely crystalline hafnia", "design": {"dopant": "Ce", "codopant": "W", "share": 50}, "added_cations_1e14_per_cm2": {"Ce": 3.63, "W": 3.63}, "method": "Learned potentials made this structure. NEP89 quenched the two films, and PET-MAD relaxed them, and then, with every mass set to 25 u, melted the middle of the stack at 5000 K, held it at 3200 K for 4.5 ps, cooled it to 1400 K in 9 ps and then to 100 K, and relaxed it. r²SCAN at 500 eV (PAW, Γ point, dipole correction) then relaxed it for up to 12 steps, towards 0.12 eV/Å. Atoms tagged 0 stayed where the potentials put them, and those tagged 2 moved as one body. The undoped stacks' and crystalline oxides' values were calculated beforehand in the DFT code, with the same PAW files. A threshold shift is the vacuum step of a blank, which is the same stack with a layer of HfO₂, less this stack's.", "check_against_measurements": "This method missed its check: for six elements, differences between mean shifts were 0.32 V off, where 0.25 was allowed and predicting no change gives 0.44. That supports a large change's direction, and not its size. The other quantities are unchecked. No measured shift was compared for Ce. No measured shift was compared for W.", "limits": "There is no silicon channel, gate metal or fixed charge, and the layer was put at the interface by hand. The potentials have no explicit long-range electrostatics. PET-MAD's energies favour large dipoles more than r²SCAN's do, so it probably exaggerates differences between layers. The slab's free faces can set its gap. The melt's height is fixed by an assumed volume for each oxide, which the added thickness mostly repeats.", "note": "This is one small glass. Its step scatters from glass to glass by 0.6 to 1.2 V, depending on the layer, so only the mean of many is a prediction. A state's shares are as the DFT code divides it among the atoms, and another division would give other shares.", "zero_of_the_shifts": "The blank only adds HfO₂ to HfO₂, which should shift nothing, yet its vacuum step lies 0.26 ± 0.05 V from that of the stack with no layer, for an unknown cause. So the zero of these shifts is unsure by about that much, and those from the blank were mostly more negative than the measured ones.", "threshold_shift_of_all_cells_V": {"mean": -0.465, "standard_error": 0.059, "cells": 124, "mean_from_the_stack_with_no_layer": -0.196}, "r2SCAN": {"vacuum_step_hafnia_less_silica_eV": -0.786, "slab_gap_eV": 1.368, "highest_filled_state_shares": {"O": 0.95, "Si": 0.0, "Hf": 0.05, "Ce": 0.0, "W": 0.0}, "lowest_empty_state_shares": {"O": 0.04, "Si": 0.0, "Hf": 0.0, "Ce": 0.95, "W": 0.0}, "threshold_shift_V": -0.179, "largest_force_left_eV_per_angstrom": 0.069, "dopants": {"Ce": {"effective_coordination_number": 5.86, "oxygen_bond_angstrom": 2.283, "share_of_its_oxygens_on_Si": 0.27, "share_of_its_oxygens_on_Hf": 0.41}, "W": {"effective_coordination_number": 4.6, "oxygen_bond_angstrom": 1.847, "share_of_its_oxygens_on_Si": 0.25, "share_of_its_oxygens_on_Hf": 0.3}}, "Si_O_Si_bridges": 43, "oxygens_on_one_Si": 10, "O_O_bonds": 0}, "HSE06_on_that_structure": {"vacuum_step_hafnia_less_silica_eV": -0.845, "slab_gap_eV": 2.694}, "structure_from_the_learned_potentials": {"cell_angstrom": [10.5, 10.5, 30.0], "elements": "O Si Si Si O O O Si O O O O O O O Si O O Si Si O O Si O O Si O O Si O Si O Si O Si O O O Si O O O O O Si Si O O O Si O O O O Si O O Si O O O O O Si O Si O Si Si Si O O O O Hf O O O Hf Hf O Hf O Hf Hf O O Hf O O O O Hf O O O O Hf Hf O O O Hf O O Hf O O O O Hf O Hf Hf O O Hf Hf Hf O O O O O O O O O Hf O O Hf Hf Hf Hf O O O O Hf O O O O O Ce O O O O O W O O O O O O O W O O Ce O Ce W Ce W O O O O", "tags": "0001010110010101001110110111000101111000000100001001010101111010110001011212121111122222121211121222222211212221121212112122121111212212112221111111111111111111111111111111", "positions_angstrom": [[7.743, 0.365, 5.544], [9.655, 6.299, 8.162], [7.18, 1.645, 6.419], [8.365, 6.166, 10.99], [1.966, 5.513, 5.746], [2.701, 3.894, 9.707], [10.245, 7.582, 7.377], [2.138, 9.328, 10.34], [1.366, 0.206, 10.896], [6.762, 8.245, 5.349], [7.498, 1.3, 7.997], [7.94, 1.887, 11.583], [8.402, 5.485, 7.512], [5.186, 9.367, 13.482], [0.429, 5.288, 8.084], [5.501, 9.357, 15.087], [3.124, 0.401, 6.77], [3.268, 7.054, 7.508], [0.596, 6.804, 11.837], [1.533, 3.926, 10.821], [6.844, 6.711, 11.21], [9.973, 4.476, 5.792], [5.246, 6.376, 11.217], [4.392, 7.293, 12.223], [5.882, 6.712, 7.337], [8.308, 3.32, 12.22], [9.104, 10.078, 12.266], [7.22, 10.19, 10.15], [1.796, 0.036, 7.64], [5.55, 1.588, 6.219], [4.544, 6.226, 8.095], [9.457, 6.802, 12.004], [3.195, 3.532, 8.186], [9.04, 6.648, 9.594], [0.743, 2.995, 13.413], [0.714, 1.412, 13.724], [9.561, 0.278, 16.74], [1.057, 1.199, 8.534], [6.973, 10.341, 8.546], [4.412, 6.795, 5.21], [4.245, 4.676, 7.712], [9.366, 8.758, 5.358], [4.045, 2.17, 8.295], [1.201, 8.096, 10.958], [7.913, 9.271, 5.938], [8.308, 4.665, 6.115], [7.144, 5.593, 5.311], [2.264, 9.379, 8.685], [1.912, 3.35, 12.292], [2.872, 6.86, 5.93], [5.365, 10.351, 8.188], [4.697, 6.424, 9.694], [7.734, 9.245, 7.587], [3.623, 9.354, 11.002], [6.051, 6.814, 5.725], [0.392, 2.831, 10.39], [7.751, 3.126, 6.089], [8.4, 0.396, 11.075], [3.793, 8.669, 18.629], [2.315, 7.587, 17.104], [4.991, 4.861, 11.83], [1.903, 3.441, 7.174], [8.24, 4.544, 11.145], [0.908, 4.65, 6.652], [1.018, 5.45, 11.034], [3.934, 8.84, 12.551], [0.64, 10.018, 6.669], [0.274, 8.526, 6.178], [4.538, 0.976, 7.337], [0.46, 1.265, 9.995], [1.712, 7.989, 5.54], [9.495, 0.666, 9.914], [5.851, 5.856, 18.994], [2.194, 5.838, 22.969], [10.072, 2.275, 20.668], [10.167, 2.342, 22.762], [6.027, 7.49, 21.077], [2.195, 9.338, 22.972], [4.694, 2.22, 20.702], [4.65, 5.819, 20.634], [9.66, 7.149, 17.056], [9.849, 5.906, 20.667], [1.059, 6.959, 13.374], [3.66, 9.337, 24.369], [6.325, 0.594, 23.267], [7.44, 2.345, 22.97], [4.912, 5.843, 22.785], [6.325, 7.592, 23.268], [0.74, 0.6, 21.155], [4.955, 0.591, 24.742], [3.248, 5.917, 19.045], [7.771, 4.094, 24.786], [10.079, 9.405, 20.611], [3.54, 3.885, 20.475], [0.851, 4.118, 21.069], [7.437, 9.343, 22.972], [9.953, 8.601, 14.984], [3.66, 2.336, 24.369], [8.917, 2.342, 24.35], [10.209, 7.592, 24.717], [7.769, 0.595, 24.785], [10.166, 5.841, 22.762], [3.659, 5.837, 24.367], [4.912, 9.342, 22.786], [8.393, 5.861, 19.082], [8.681, 8.985, 16.572], [2.512, 7.586, 24.786], [8.846, 4.083, 20.861], [2.512, 4.087, 24.785], [4.956, 7.588, 24.743], [1.08, 0.587, 23.25], [6.133, 9.429, 19.277], [2.036, 7.639, 19.338], [1.08, 4.087, 23.247], [3.637, 0.576, 20.54], [2.512, 0.587, 24.79], [7.41, 3.934, 19.448], [8.917, 5.841, 24.35], [1.907, 4.258, 19.271], [4.234, 3.498, 14.533], [10.211, 4.089, 24.718], [8.781, 0.501, 20.97], [10.208, 0.592, 24.718], [4.956, 4.091, 24.744], [8.615, 2.223, 19.179], [4.913, 2.344, 22.786], [6.071, 2.257, 19.22], [1.757, 9.763, 16.001], [4.611, 9.353, 20.611], [3.469, 7.636, 20.868], [2.195, 2.336, 22.972], [7.303, 7.68, 19.434], [1.08, 7.588, 23.248], [8.916, 9.341, 24.35], [7.379, 0.585, 19.583], [7.439, 5.842, 22.971], [0.854, 9.315, 19.004], [6.058, 4.164, 21.098], [7.77, 7.592, 24.784], [6.325, 4.093, 23.268], [10.165, 9.342, 22.762], [0.916, 2.467, 19.077], [7.272, 7.541, 17.361], [7.902, 4.098, 17.433], [6.11, 0.595, 21.199], [0.63, 6.642, 15.52], [1.118, 4.431, 17.186], [6.41, 5.666, 15.983], [0.747, 5.956, 19.233], [8.573, 9.412, 18.85], [4.67, 8.132, 15.888], [5.212, 3.495, 13.071], [2.571, 9.194, 13.332], [7.057, 3.566, 13.308], [8.796, 7.69, 20.814], [4.559, 10.466, 15.866], [2.975, 5.585, 15.543], [9.052, 5.508, 15.336], [9.731, 3.411, 12.948], [8.04, 5.77, 16.785], [1.126, 4.023, 14.601], [7.054, 9.446, 15.452], [4.458, 6.175, 17.068], [2.997, 0.371, 17.882], [0.853, 0.796, 17.563], [2.409, 3.808, 16.098], [0.479, 9.808, 13.464], [3.302, 9.421, 16.874], [3.648, 3.91, 17.455], [0.802, 7.66, 21.104], [2.101, 2.05, 16.069], [4.87, 2.045, 12.266]]}, "structure_after_r2SCAN": {"cell_angstrom": [10.5, 10.5, 30.0], "elements": "O Si Si Si O O O Si O O O O O O O Si O O Si Si O O Si O O Si O O Si O Si O Si O Si O O O Si O O O O O Si Si O O O Si O O O O Si O O Si O O O O O Si O Si O Si Si Si O O O O Hf O O O Hf Hf O Hf O Hf Hf O O Hf O O O O Hf O O O O Hf Hf O O O Hf O O Hf O O O O Hf O Hf Hf O O Hf Hf Hf O O O O O O O O O Hf O O Hf Hf Hf Hf O O O O Hf O O O O O Ce O O O O O W O O O O O O O W O O Ce O Ce W Ce W O O O O", "tags": "0001010110010101001110110111000101111000000100001001010101111010110001011212121111122222121211121222222211212221121212112122121111212212112221111111111111111111111111111111", "positions_angstrom": [[7.743, 0.365, 5.544], [9.655, 6.299, 8.162], [7.18, 1.645, 6.419], [8.394, 6.218, 10.982], [1.966, 5.513, 5.746], [2.698, 3.908, 9.687], [10.245, 7.582, 7.377], [2.141, 9.358, 10.322], [1.371, 0.232, 10.896], [6.762, 8.245, 5.349], [7.498, 1.3, 7.997], [7.993, 1.943, 11.509], [8.402, 5.485, 7.512], [5.267, 9.607, 13.245], [0.429, 5.288, 8.084], [5.605, 9.575, 14.841], [3.124, 0.401, 6.77], [3.268, 7.054, 7.508], [0.625, 6.829, 11.759], [1.498, 3.96, 10.754], [6.881, 6.774, 11.189], [9.973, 4.476, 5.792], [5.288, 6.462, 11.183], [4.474, 7.39, 12.2], [5.882, 6.712, 7.337], [8.351, 3.363, 12.168], [9.132, 10.158, 12.264], [7.223, 10.207, 10.15], [1.796, 0.036, 7.64], [5.55, 1.588, 6.219], [4.544, 6.226, 8.095], [9.494, 6.857, 11.985], [3.195, 3.532, 8.186], [9.045, 6.692, 9.577], [0.782, 3.131, 13.377], [0.775, 1.556, 13.704], [9.701, 0.376, 16.292], [1.057, 1.199, 8.534], [6.973, 10.341, 8.546], [4.412, 6.795, 5.21], [4.245, 4.676, 7.712], [9.366, 8.758, 5.358], [4.045, 2.17, 8.295], [1.214, 8.121, 10.894], [7.913, 9.271, 5.938], [8.308, 4.665, 6.115], [7.144, 5.593, 5.311], [2.264, 9.379, 8.685], [1.924, 3.428, 12.217], [2.872, 6.86, 5.93], [5.365, 10.351, 8.188], [4.708, 6.483, 9.679], [7.734, 9.245, 7.587], [3.651, 9.408, 10.907], [6.051, 6.814, 5.725], [0.364, 2.843, 10.356], [7.751, 3.126, 6.089], [8.414, 0.422, 11.053], [3.912, 8.758, 18.253], [2.345, 7.77, 16.775], [5.013, 4.937, 11.766], [1.903, 3.441, 7.174], [8.264, 4.598, 11.113], [0.908, 4.65, 6.652], [0.965, 5.478, 10.915], [3.996, 8.942, 12.447], [0.64, 10.018, 6.669], [0.274, 8.526, 6.178], [4.538, 0.976, 7.337], [0.453, 1.271, 9.985], [1.712, 7.989, 5.54], [9.503, 0.645, 9.876], [5.928, 6.072, 18.706], [2.272, 6.01, 22.653], [10.144, 2.433, 20.358], [10.245, 2.515, 22.446], [6.106, 7.663, 20.772], [2.273, 9.511, 22.656], [4.779, 2.37, 20.394], [4.721, 5.98, 20.329], [9.658, 7.207, 16.808], [9.908, 6.069, 20.362], [1.196, 6.899, 13.253], [3.738, 9.509, 24.053], [6.403, 0.766, 22.951], [7.518, 2.518, 22.654], [4.99, 6.016, 22.469], [6.403, 7.764, 22.952], [0.821, 0.768, 20.819], [5.033, 0.763, 24.426], [3.326, 6.065, 18.73], [7.849, 4.266, 24.47], [10.174, 9.566, 20.3], [3.626, 4.036, 20.165], [0.916, 4.297, 20.77], [7.515, 9.516, 22.656], [10.083, 8.611, 14.794], [3.738, 2.509, 24.053], [8.995, 2.515, 24.034], [10.287, 7.765, 24.401], [7.847, 0.767, 24.469], [10.244, 6.014, 22.446], [3.737, 6.01, 24.051], [4.99, 9.515, 22.47], [8.451, 5.992, 18.787], [8.765, 9.092, 16.313], [2.59, 7.759, 24.469], [8.922, 4.233, 20.564], [2.59, 4.26, 24.469], [5.034, 7.761, 24.426], [1.158, 0.76, 22.934], [6.218, 9.581, 18.97], [2.11, 7.786, 19.03], [1.158, 4.26, 22.931], [3.729, 0.725, 20.222], [2.59, 0.759, 24.474], [7.494, 4.067, 19.16], [8.995, 6.014, 24.034], [1.972, 4.431, 19.015], [4.223, 3.48, 14.348], [10.289, 4.261, 24.402], [8.857, 0.642, 20.627], [10.286, 0.764, 24.402], [5.034, 4.263, 24.427], [8.71, 2.372, 18.855], [4.991, 2.516, 22.47], [6.154, 2.408, 18.912], [1.84, 9.981, 15.7], [4.712, 9.515, 20.324], [3.548, 7.813, 20.544], [2.273, 2.508, 22.655], [7.368, 7.826, 19.13], [1.158, 7.761, 22.931], [8.994, 9.514, 24.034], [7.452, 0.743, 19.252], [7.517, 6.015, 22.654], [0.937, 9.465, 18.674], [6.134, 4.335, 20.774], [7.848, 7.764, 24.468], [6.403, 4.265, 22.952], [10.243, 9.514, 22.446], [0.976, 2.656, 18.764], [7.289, 7.668, 17.051], [7.908, 4.222, 17.132], [6.197, 0.761, 20.88], [0.796, 6.611, 15.372], [1.481, 4.663, 16.956], [6.473, 5.83, 15.639], [0.807, 6.132, 18.935], [8.663, 9.576, 18.467], [4.723, 8.345, 15.55], [5.25, 3.518, 12.901], [2.633, 9.225, 13.239], [7.064, 3.573, 13.234], [8.875, 7.869, 20.48], [4.688, 10.686, 15.656], [3.208, 5.743, 15.262], [9.142, 5.551, 15.084], [9.753, 3.492, 12.923], [8.097, 5.885, 16.482], [1.223, 4.182, 14.514], [7.159, 9.63, 15.199], [4.617, 6.442, 16.791], [3.081, 0.509, 17.639], [0.906, 0.968, 17.266], [2.767, 3.928, 15.846], [0.552, 9.96, 13.456], [3.38, 9.616, 16.581], [4.029, 4.049, 17.121], [0.888, 7.836, 20.787], [2.254, 2.219, 15.931], [4.926, 2.119, 12.011]]}, "run_times": ["melt and quench of 2 cells with the learned potential PET-MAD, 64 runs (172 atoms): 3,196 to 5,453 s each on 4 vCPUs (AMD EPYC).", "r²SCAN relaxation, 128 runs (172 atoms): 432 to 8,788 s each on 16 vCPUs (AMD EPYC, Intel Xeon).", "HSE06 single point, 4 runs (172 atoms): 599 to 1,943 s each on 16 vCPUs (AMD EPYC, Intel Xeon)."]}